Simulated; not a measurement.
{"formula": "RbCdZrF7", "space_group": "Cmcm", "property": "surface energy and band edges", "of": {"face": "(0 0 1)", "termination": "half a plane of Rb, with F at 0.11 Å beneath it as cut"}, "method": {"name": "r²SCAN on a slab", "program": "dft"}, "notes": ["The cut leaves half of one plane on each side, and a face that ends in a whole plane can have very different values.", "The cut breaks 13.2 Rb–F (2.96 to 3.27 Å) and 5.3 Cd–F (2.25 Å) bonds per nm², for the two new faces together.", "The slab is bare and stoichiometric. A learned potential (PET-OMat) chose its cut and starting positions, from which r²SCAN relaxed it.", "The remaining notes are on the crystal's structure and ground state.", "The gap of a halide in r²SCAN is typically 25 to 35% too narrow, by our tests."], "caution": "Some of these results are doubtful; see the notes after them.", "structure": {"cell": {"a": 6.825, "b": 11.088, "c": 8.524}, "sites": [["Rb", "4a", 0, 0, 0], ["Cd", "4c", 0, 0.3082, 0.25], ["Zr", "4c", 0, 0.6939, 0.25], ["F", "4c", 0, 0.51, 0.25], ["F", "8f", 0, 0.2948, 0.5132], ["F", "8g", 0.1775, 0.8498, 0.25], ["F", "8g", 0.2047, 0.1419, 0.25]], "relaxed_in": "r²SCAN", "starting_structure": "a calculated one from the Materials Project", "slab": {"atoms": 80, "thickness_A": 17.0, "surface_cell": {"a": 6.51, "b": 11.64, "gamma": 93.2}}}, "values": {"surface_energy_J_per_m2": null, "ionisation_energy_eV": null, "electron_affinity_eV": null}, "ground_state": {"method": "r²SCAN", "program": "dft", "energy_above_hull_meV_per_atom": 2, "magnetic_order": "none"}, "notes_on_the_results": {"notes": ["More than 3.5 Å below the face, neighbouring atoms move 0.5 Å against each other as the slab relaxes, so it may no longer be a piece of this crystal. So its figures are unreliable, and none is given as a value."], "on_the_method": {"known_error": "None applies, since it gives no value."}}, "run_times": {"this_property": ["The learned potential PET-OMat, first guess at the structure, which DFT may not use (20 atoms): 11 s on 4 vCPUs (Intel Xeon).", "The learned potential PET-OMat, screening and relaxations of candidate slabs, 3 runs (at most 128 atoms): from 2.1 min (1 face) to 13 min (14 faces) on 16 vCPUs (AMD EPYC), summing to 18 min.", "r²SCAN relaxation in a fixed cell, 5 runs (6 k-points, cell with vacuum): from 27 s (40 atoms, 6 steps) to 77 s (80 atoms, 8 steps) on 16 vCPUs (AMD EPYC), summing to 3.6 min.", "r²SCAN single point, 5 runs: from 14 s (20 atoms, 45 k-points) to 49 s (40 atoms, 9 k-points, cell with vacuum) on 4 vCPUs (AMD EPYC), summing to 2.4 min.", "r²SCAN single point, 5 runs: from 9 s (40 atoms, 24 k-points) to 31 s (60 atoms, 12 k-points, cell with vacuum) on 16 vCPUs (AMD EPYC), summing to 99 s.", "r²SCAN single point with band energies, 2 runs (60 atoms, bands at 16 k-points, cell with vacuum): 36 s (9 k-points) and 45 s (12 k-points) on 16 vCPUs (AMD EPYC).", "r²SCAN single point with band energies, 2 runs (20 atoms, bands at 1 k-point): 9 s (3×3×3 k-mesh) and 9 s (24 k-points) on 4 vCPUs (AMD EPYC).", "HSE06 single point, 3 runs: from 11 s (20 atoms, 3×3×3 k-mesh) to 53 s (40 atoms, 4 k-points, cell with vacuum) on 16 vCPUs (AMD EPYC), summing to 1.8 min.", "Together these used 7.2 vCPU-hours.", "These runs were for 3 cuts of its faces together."]}}